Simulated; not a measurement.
{"formula": "MnTaWO6", "space_group": "P4_2nm", "property": "dielectric response", "method": {"name": "r²SCAN+U (U = 1.7 eV on Mn and 3 eV on W) finite displacements for the vibrations and the Born charges, by forces and Berry phases, and HSE06 perturbation theory for the electronic permittivity, at 0 K, in its magnetic order", "program": "dft", "known_error": "In our tests of this method on magnetic insulators in which HSE06 gave a value, most of them with a U, the electronic permittivity was typically 5% from the measured one (12 crystals, whose mean errors reached 10%), and the static one typically 7% (15, many measured at room temperature, whose mean errors reached 21%), but no tested crystal had a moment on a 4d or 5d metal."}, "notes": ["Perturbation theory here doesn't take r²SCAN with spin, so the electronic permittivity is HSE06's, on the same structure.", "The indices and the reflectance, at normal incidence, hold well below the gap and above the vibrations, and the polarisability is by Clausius and Mossotti's relation. A single permittivity is a mean over directions, and the single index and the reflectance follow from the mean electronic permittivity. The principal indices are listed lowest first, and the birefringence is their spread.", "Tensors have x along a and y in the plane of a and b, and a Born tensor is that of the atom at its site's listed position, with a row for each direction of the field. An element's sites are numbered in the structure's order.", "The listed frequencies are harmonic, at Γ and transverse, with each degenerate set given once. Stability away from Γ wasn't calculated.", "The static permittivity is for a cell that keeps its shape, so it leaves out any part from a piezoelectric strain.", "The values leave out spin–orbit coupling.", "The remaining notes are on the crystal's structure and ground state.", "The gap in r²SCAN+U may be too narrow, but a U on Mo or W can also open a gap in a crystal that is really a metal.", "The magnetic orders were compared without spin–orbit coupling, which is strong on W, and can change which is lowest.", "r²SCAN+U can choose the wrong magnetic order, or give one to a crystal that really has none."], "caution": "The crystal's structure or ground state is in some doubt; see the notes after the results.", "structure": {"cell": {"a": 4.717, "c": 9.438}, "sites": [["Mn", "2a", 0, 0, 0], ["Ta", "2a", 0, 0, 0.3395], ["W", "2a", 0, 0, 0.6681], ["O", "4c", 0.1873, 0.1873, 0.5009], ["O", "4c", 0.2081, 0.2081, 0.8233], ["O", "4c", 0.2141, 0.2141, 0.1831]], "relaxed_in": "r²SCAN+U (U = 1.7 eV on Mn and 3 eV on W)", "starting_structure": "a calculated one from the Alexandria database"}, "values": {"static_permittivity": 38.1, "electronic_permittivity": 5.38, "ionic_permittivity": 32.7, "refractive_index": 2.32, "principal_refractive_indices": [2.306, 2.326, 2.326], "birefringence": 0.021, "reflectance_below_the_gap": 0.158, "electronic_polarisability_Å3_per_formula_unit": 14.9, "static_permittivity_tensor": [[44.2, 0, 0], [0, 44.2, 0], [0, 0, 25.8]], "electronic_permittivity_tensor": [[5.41, 0, 0], [0, 5.41, 0], [0, 0, 5.32]], "born_charges_e": [{"site": "Mn", "mean": 2.67, "tensor": [[2.68, -0.1, 0], [-0.1, 2.68, 0], [0, 0, 2.65]]}, {"site": "Ta", "mean": 7.39, "tensor": [[7.33, -0.76, 0], [-0.76, 7.33, 0], [0, 0, 7.53]]}, {"site": "W", "mean": 7.0, "tensor": [[7.13, -1.55, 0], [-1.55, 7.13, 0], [0, 0, 6.74]]}, {"site": "O1", "mean": -2.62, "tensor": [[-2.0, -0.73, 0.02], [-0.73, -2.0, 0.02], [0.08, 0.08, -3.87]]}, {"site": "O2", "mean": -2.86, "tensor": [[-3.19, -1.8, -0.68], [-1.8, -3.19, -0.68], [-0.85, -0.85, -2.19]]}, {"site": "O3", "mean": -3.05, "tensor": [[-3.38, -2.09, 0.92], [-2.09, -3.38, 0.92], [0.72, 0.72, -2.4]]}], "infrared_active_frequencies_cm-1": [62, 116, 154, 196, 210, 219, 226, 257, 268, 289, 301, 381, 405, 424, 460, 517, 529, 587, 594, 640, 663, 853], "permittivity_that_each_adds": [3.73, 1.09, 8.4, 2.51, 0.62, 0.94, 4.76, 0.61, 1.38, 0.24, 4.79, 0.03, 0.02, 0.02, 0.06, 2.63, 0.43, 0.2, 0.22, 0.01, 0.02, 0.02], "other_optical_frequencies_cm-1": [110, 135, 185, 200, 227, 228, 304, 407, 410, 425, 464, 620, 649, 702, 869], "highest_polar_longitudinal_frequency_cm-1": 863}, "ground_state": {"method": "r²SCAN+U", "program": "dft", "energy_above_hull_meV_per_atom": 28, "magnetic_order": "antiferromagnetic"}, "notes_on_the_results": {"notes": ["Of the 32.7 that the ions add to the mean permittivity, 8.40 comes from the vibration at 154 cm⁻¹ (kinetic energy 49% O, 22% Ta, 19% W and 10% Mn), 4.79 from that at 301 cm⁻¹ (74% O and 25% W) and 4.76 from that at 226 cm⁻¹ (38% Mn, 34% O and 23% W). The lowest vibration that adds 0.1 or more is at 62 cm⁻¹ (59% Ta and 36% W), and adds 3.73. The polar vibrations' mean frequency, weighted by what each adds and taken over inverse squares, is 138 cm⁻¹.", "The lowest optical vibration's kinetic energy is 59% Ta and 36% W, and the highest one's 99% O.", "For comparison, the crystal was relaxed again and calculated wholly in PBEsol, with a U of 3.9 eV on Mn and 6.2 eV on W. Its volume there is 0.2% larger. Its gap on the k-mesh is then 1.96 eV. That gives a mean electronic permittivity of 5.99 and a static one of 35.0, with the lowest vibration at 65 cm⁻¹. That relaxation, and any run in PBEsol with phonons or Berry phases, count in this record's times, but not in its values.", "The remaining notes are on the crystal's structure and ground state.", "The ground state's band edges weren't searched for again with spin–orbit coupling, so its gap with that may be too wide."]}, "run_times": {"this_property": ["r²SCAN+U finite-difference Γ-point phonons with their ground state (36 atoms, 32 k-points, spin-polarised): 8.0 min on 16 vCPUs (Intel Xeon).", "r²SCAN+U single point with Berry-phase polarisation, 22 runs (36 atoms, 5×5×5 k-mesh, spin-polarised): 35 s to 4.8 min each on 16 vCPUs, summing to 39 min.", "HSE06 single point (36 atoms, 9 k-points, spin-polarised): 3.1 min on 16 vCPUs (Intel Xeon).", "HSE06 DFPT permittivity and Born charges with their ground state (36 atoms, 9 k-points, spin-polarised): 14 min on 32 vCPUs (Intel Xeon).", "PBEsol+U single point, 2 runs (36 atoms, 32 k-points, spin-polarised): 25 s each on 4 vCPUs (AMD EPYC).", "PBEsol+U single point (36 atoms, 100 k-points, spin-polarised): 14 s on 16 vCPUs (AMD EPYC).", "PBEsol+U search for the lowest filling of the orbitals (36 atoms, 9 k-points, spin-polarised, light settings): 90 s on 4 vCPUs (AMD EPYC).", "PBEsol+U relaxation (36 atoms, 32 k-points, spin-polarised, 5 steps): 19 s on 16 vCPUs (AMD EPYC).", "PBEsol+U single point with band energies, 4 runs (36 atoms, 100 k-points, spin-polarised): from 31 s (bands at 15 k-points) to 48 s (bands at 41 k-points) on 16 vCPUs (AMD EPYC), summing to 2.5 min.", "PBEsol+U DFPT Γ-point phonons, permittivity and Born charges with their ground state (36 atoms, 32 k-points, further k-points of its own for the field's response, spin-polarised): 6.0 min on 16 vCPUs (Intel Xeon).", "Together these used 23 vCPU-hours."]}}